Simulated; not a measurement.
{"formula": "Zn2TeF8", "space_group": "C2/m", "property": "effective masses", "method": {"name": "r²SCAN without spin–orbit coupling or phonons, as the bare bands' conductivity masses, averaged over each edge's carriers at 300 K", "program": "The DFT code and BoltzTraP2 26.3.1", "known_error": "In our tests against HSE06 with spin–orbit coupling, r²SCAN's mean masses were 8% off for the electrons of 12 semiconductors and 13% off for the holes of nine, which were mostly too light."}, "notes": ["A carrier's mass is the harmonic mean over directions.", "The distance to the next band is the least at one k-point, among the states within 0.1 eV of the edge.", "Spin–orbit coupling on its heavy atoms can change the masses markedly.", "Values are capped at 50 mₑ. A heavier mass is only rough, and the interpolation's noise can make it far too light.", "Coordinates of k are in the reciprocal axes of the conventional cell.", "The remaining notes are on the crystal's structure and ground state.", "The gap of a halide in r²SCAN is typically 25 to 35% too narrow, by our tests."], "values": {"electron_mass_mₑ": 1.4, "electron_masses_by_direction_mₑ": {"at 2° from the normal to the bc plane": 0.9, "along b": 1.8, "at 2° from c": 2.3}, "electron_density_of_states_mass_mₑ": 1.5, "effective_density_of_conduction_states_at_300_K_per_cm3": 4.8e+19, "conduction_bottom_at": "zone-boundary point k = (0, 0, 0.5)", "distance_to_the_next_conduction_band_eV": 2.21, "hole_mass_mₑ": 1.3, "hole_masses_by_direction_mₑ": {"along a": 0.81, "along b": 0.94, "normal to the ab plane": "over 50"}, "hole_density_of_states_mass_mₑ": 3.6, "effective_density_of_valence_states_at_300_K_per_cm3": 1.7e+20, "valence_top_at": "zone-boundary point k = (1, 0, −0.5)", "distance_to_the_next_valence_band_eV": 1.46}, "structure": {"cell": {"a": 9.653, "b": 7.119, "c": 4.197, "beta": 91.54}, "sites": [["Zn", "4i", 0.3835, 0, 0.7388], ["Te", "2a", 0, 0, 0], ["F", "4i", 0.1802, 0, 0.739], ["F", "4i", 0.4073, 0, 0.2459], ["F", "8j", 0.1016, 0.215, 0.2476]], "relaxed_in": "r²SCAN", "starting_structure": "a calculated one from the Alexandria database"}, "ground_state": {"method": "r²SCAN", "program": "dft", "energy_above_hull_meV_per_atom": 130, "magnetic_order": "none"}, "notes_on_the_results": {"notes": ["Holes, whose edge lies at the zone-boundary point k = (1, 0, −0.5): 0.81 mₑ along a, 0.94 along b and 100 normal to the ab plane, with a harmonic mean of 1.30. Their density-of-states mass, with all bands and valleys, is 3.59 mₑ. At the edge's own wavevector, the next band lies 1.58 eV lower. Among the states within 0.1 eV of the edge, that vertical distance falls to about 1.46 eV."]}, "run_times": {"this_property": ["r²SCAN single point with band energies (11 atoms, 72 k-points, bands at 97 k-points): 10 s on 4 vCPUs (AMD EPYC).", "r²SCAN single point with band energies, 4 runs (11 atoms, 72 k-points): from 7 s (bands at 256 k-points) to 10 s (bands at 320 k-points) on 16 vCPUs (AMD EPYC), summing to 34 s.", "BoltzTraP2, band interpolation and Boltzmann transport (11 atoms, 2 bands, 604 irreducible k-points): 8 s on 4 vCPUs (AMD EPYC).", "Together these used 10 vCPU-minutes."]}}